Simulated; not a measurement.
{"formula": "Cu2V2O7", "space_group": "P-1", "property": "lattice thermal conductivity", "of": {"temperature_K": 300}, "method": {"name": "the phonons' Boltzmann equation with three-phonon, four-phonon and isotope scattering but none by spins, and wave-like tunnelling between branches, on forces from r²SCAN", "program": "The DFT code, phono3py 4.13 and FourPhonon 1.3, with our own scripts for the force constants", "known_error": "In our test of r²SCAN near 300 K on 44 crystals that are bonded in three dimensions, it lay typically 13% above single crystals' measured values and 50% above polycrystals', and one in ten was off by a factor of 2. None of those was a metal or a magnet, or held hydrogen."}, "notes": ["The conductivity is a mean over directions, for the perfect lattice as it is at 0 K, whether or not that survives to this temperature.", "The force constants were fitted to the forces in 142 randomly displaced supercells, with Born charges found by perturbation theory with PBEsol+U, on the crystal as relaxed in that, with a U of 7 eV on Cu and 2.4 eV on V.", "The forces are those of the antiferromagnetic state that was calculated, at 0 K. Heat that the spins carry is left out, and so is their scattering of phonons. That scattering would lower the lattice's part, above all where the spins are disordered. In our test at 300 K, MnF₂, MnO and MnTe, and NiO and Fe₂O₃ with a U, came out at 0.7 to 1.4 times their measured conductivities, but Cr₂O₃ at 3.4 times.", "The strongest bonds set the cubic forces' share, which says little of a loosely held atom.", "The carriers' medians are weighted by the heat that each mode carries, and that of the free path needn't be the product of the other two. These medians follow whichever modes still carry the heat, so more scattering can raise them.", "Branches are counted from the lowest at each wavevector.", "The phonons' mesh has 315 wavevectors, and a listed mode's share of the heat is that of all its equivalent wavevectors together. The modes nearest Γ also stand for the longer waves that the mesh misses, so their shares, and those of the lowest frequencies, depend on the mesh. The four-phonon rates are sampled at random, so the lifetime and share of a mode that is scattered mostly that way can be far off.", "Tunnelling between branches is in the conductivity, and is left out of the shares of the heat and of the medians.", "The grains' walls are taken to scatter every phonon. The values by axis within one grain have the bulk crystal's tunnelling.", "An element's sites are numbered in the order in which the structure lists them.", "The heat capacity and the diffusivity too are the vibrations' alone.", "Wavevectors q are in the reciprocal axes of the conventional cell.", "The remaining notes are on the crystal's structure and ground state.", "A real form can lie above another if it is made at high pressure or temperature. DFT can also misrank two forms, as r²SCAN puts rutile above anatase, and hcp Co above bcc.", "r²SCAN can choose the wrong magnetic order, or give one to a crystal that really has none."], "caution": "The crystal's structure or ground state is in some doubt; see the notes after the results.", "values": {"conductivity_W_per_m_K": 2.9, "conductivity_by_axis_W_per_m_K": {"a": 3.5, "b": 2.3, "c": 2.6}, "principal_conductivities_W_per_m_K": [2.2, 2.5, 3.9], "isotopically_pure_conductivity_W_per_m_K": 2.9, "conductivity_in_100_nm_grains_W_per_m_K": 2.3, "conductivity_by_axis_within_one_100_nm_grain_W_per_m_K": {"a": 2.7, "b": 1.8, "c": 2.1}, "frequency_below_which_heat_is_carried_in_100_nm_grains_cm-1": {"50%": 63, "90%": 266}, "percent_of_heat_by_the_lowest_three_branches_in_100_nm_grains": 58, "lattice_thermal_diffusivity_mm2_per_s": 1.1, "isochoric_heat_capacity_MJ_per_m3_K": 2.53, "heat_carriers": {"median_free_path_nm": 22, "median_speed_km_per_s": 2.7, "median_lifetime_ps": 7.3, "percent_of_heat_capacity_that_carries_half_the_heat": 0.61}, "frequency_below_which_heat_is_carried_cm-1": {"50%": 49, "90%": 225}, "percent_of_heat_by_frequency_cm-1": {"0 to 50": 51, "50 to 100": 23, "100 to 150": 9, "150 to 200": 6, "200 to 250": 4, "250 to 300": 2, "300 to 350": 2, "over 350": 4}, "percent_of_heat_by_branch": {"1": 24, "2": 27, "3": 17, "4": 2, "5": 2, "6": 1, "7 to 66": 27}, "modes_that_carry_the_most_heat": [{"branch": 3, "at": "q = (1/9, 0, 0)", "equivalent_wavevectors": 2, "frequency_cm-1": 49, "speed_km_per_s": 6.3, "lifetime_ps": 14, "percent_of_heat": 4.2}, {"branch": 3, "at": "q = (0, 0, 1/5)", "equivalent_wavevectors": 2, "frequency_cm-1": 40, "speed_km_per_s": 6.0, "lifetime_ps": 16, "percent_of_heat": 4.2}, {"branch": 2, "at": "q = (0, 1/7, 0)", "equivalent_wavevectors": 2, "frequency_cm-1": 27, "speed_km_per_s": 3.2, "lifetime_ps": 44, "percent_of_heat": 3.8}, {"branch": 1, "at": "q = (1/9, 0, 0)", "equivalent_wavevectors": 2, "frequency_cm-1": 22, "speed_km_per_s": 3.0, "lifetime_ps": 50, "percent_of_heat": 3.4}, {"branch": 2, "at": "q = (0, 0, 1/5)", "equivalent_wavevectors": 2, "frequency_cm-1": 25, "speed_km_per_s": 3.4, "lifetime_ps": 30, "percent_of_heat": 2.6}, {"branch": 2, "at": "q = (1/9, 0, 0)", "equivalent_wavevectors": 2, "frequency_cm-1": 26, "speed_km_per_s": 3.4, "lifetime_ps": 29, "percent_of_heat": 2.5}, {"branch": 1, "at": "q = (0, 0, 1/5)", "equivalent_wavevectors": 2, "frequency_cm-1": 22, "speed_km_per_s": 3.3, "lifetime_ps": 20, "percent_of_heat": 1.5}, {"branch": 3, "at": "q = (0, 1/7, 0)", "equivalent_wavevectors": 2, "frequency_cm-1": 41, "speed_km_per_s": 4.7, "lifetime_ps": 7.7, "percent_of_heat": 1.4}], "heat_capacity_weighted_anharmonic_linewidth_percent_of_frequency": 3.0, "cubic_forces_at_classical_thermal_displacements_percent_of_harmonic": 16, "four_phonon_percent_of_heat_carrying_phonons_scattering": 16, "tunnelling_percent_of_conductivity": 19}, "structure": {"cell": {"a": 5.048, "b": 5.821, "c": 9.402, "alpha": 99.44, "beta": 97.53, "gamma": 97.27}, "sites": [["Cu", "2i", 0.2177, 0.3502, 0.4957], ["Cu", "2i", 0.2317, 0.3524, 0.9886], ["V", "2i", 0.2117, 0.7628, 0.802], ["V", "2i", 0.3342, 0.8317, 0.2818], ["O", "2i", 0.0558, 0.189, 0.1187], ["O", "2i", 0.0848, 0.6786, 0.1496], ["O", "2i", 0.1141, 0.6198, 0.6221], ["O", "2i", 0.2275, 0.044, 0.3914], ["O", "2i", 0.3995, 0.0427, 0.8083], ["O", "2i", 0.41, 0.5986, 0.8963], ["O", "2i", 0.4534, 0.6354, 0.38]], "relaxed_in": "r²SCAN", "starting_structure": "a measured one from the Crystallography Open Database"}, "ground_state": {"method": "r²SCAN", "program": "dft", "energy_above_hull_meV_per_atom": 6, "magnetic_order": "antiferromagnetic"}, "notes_on_the_results": {"notes": ["The direction of the lowest principal value lies 28° from b.", "The conductivity would be 20% higher without four-phonon scattering, and unchanged in the relaxation-time approximation.", "Our own correction for the longest sound waves, which phono3py's mesh samples poorly, gives 14% of the conductivity.", "Tunnelling isn't calculated again for the mean values without four-phonon scattering, with one isotope of each element and in grains, but is held at 0.56 W/(m K).", "By the fitted force constants, the lowest optical mode at Γ is 80 cm⁻¹, with 66% of its kinetic energy on Cu (42% on Cu2 and 23% on Cu1), 24% on O and 10% on V; and the lowest mode of the waves that double the cell, at q = (0, 0, 1/2), is 47 cm⁻¹, with 37% of its kinetic energy on O, 35% on V (19% on V1 and 16% on V2) and 29% on Cu (29% on Cu2).", "A separate calculation of its harmonic spectrum, by frozen waves, found no imaginary mode at its own wavevectors.", "The remaining notes are on the crystal's structure and ground state.", "The crystal lies 6 meV per atom above another structure of this formula, a measured one (COD 9009357) in space group C2/c.", "Without a U, the gap in r²SCAN of a compound with moments on an open d shell can be several times too narrow."]}, "run_times": {"this_property": ["Drawing of randomly displaced supercells: 4 s on 4 vCPUs (AMD EPYC).", "r²SCAN single point, 146 runs (spin-polarised): from 22 s (66 atoms, 2×2×2 k-mesh) to 2.3 min (110 atoms, 12 k-points) on 16 vCPUs, summing to 2.3 h.", "PBEsol+U single point, 4 runs (22 atoms, spin-polarised): from 18 s (24 k-points, light settings) to 51 s (40 k-points) on 4 vCPUs (AMD EPYC), summing to 2.0 min.", "PBEsol+U single point (22 atoms, 160 k-points, spin-polarised): 39 s on 16 vCPUs (AMD EPYC).", "PBEsol+U search for the lowest filling of the orbitals, 2 runs (22 atoms, 12 k-points, spin-polarised, light settings): 21 to 46 s each on 4 vCPUs (AMD EPYC).", "PBEsol+U relaxation (22 atoms, 40 k-points, spin-polarised, 8 steps): 36 s on 16 vCPUs (AMD EPYC).", "PBEsol+U single point with band energies, 3 runs (22 atoms, 160 k-points, spin-polarised): from 49 s (bands at 15 k-points) to 92 s (bands at 159 k-points) on 16 vCPUs (AMD EPYC), summing to 3.2 min.", "PBEsol+U DFPT permittivity and Born charges with their ground state (22 atoms, 72 k-points, 192-point k-mesh for the field's response in a reduced basis, spin-polarised): 17 min on 16 vCPUs (AMD EPYC).", "phono3py and FourPhonon, phonon Boltzmann transport with three-phonon scattering and randomly sampled four-phonon processes, after a fit of force constants to given forces (22 atoms, 315 three-phonon q-points): 21 min on 16 vCPUs (Intel Xeon).", "Together these used 48 vCPU-hours."]}}